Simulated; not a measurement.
{"formula": "RbBaAlF6", "space_group": "P-31c", "property": "refractive index and optical absorption", "method": {"name": "r²SCAN by independent particles, moved to HSE06's gap, without excitons, local fields, phonons or spin–orbit coupling", "program": "dft", "known_error": "In our tests on 54 crystals with direct gaps over 1.2 eV, it missed the refractive index measured below the gap by 3% on average, while Abbe numbers were about a quarter too high, and absorption near the edge was often only half the measured."}, "notes": ["The onsets rest on HSE06's gap, which is too narrow in such halides, and leave out excitons, which lower a real edge and so take back part of that error. In our tests on five, that gap lay from 1.5 eV under the measured edge of absorption to 0.3 above it.", "The remaining notes are on the crystal's structure and ground state.", "The gap of a halide in r²SCAN is typically 25 to 35% too narrow, by our tests."], "values": {"refractive_index_at_long_wavelengths": 1.45, "electronic_permittivity": 2.11, "refractive_index_at_589_nm": 1.46, "refractive_index_at_589_nm_by_polarisation": {"across c": 1.46, "along c": 1.45}, "birefringence_at_long_wavelengths": 0.013, "birefringence_at_589_nm": 0.013, "abbe_number": 110, "onset_of_direct_absorption_at_1_per_μm_eV": 8.82, "onset_above_band_gap_eV": 0.52, "onset_of_direct_absorption_at_10_per_μm_eV": 9.93, "direct_absorption_at_589_nm_per_μm": 0, "efficiency_of_an_ideal_solar_cell_0.5_μm_thick_by_direct_absorption_percent": 0.0}, "structure": {"cell": {"a": 6.445, "c": 7.871}, "sites": [["Rb", "2b", 0, 0, 0], ["Ba", "2c", "1/3", "2/3", 0.25], ["Al", "2d", "2/3", "1/3", 0.25], ["F", "12i", 0.0999, 0.4334, 0.6218]], "relaxed_in": "r²SCAN", "starting_structure": "a calculated one from the Alexandria database"}, "ground_state": {"method": "r²SCAN", "program": "dft", "energy_above_hull_meV_per_atom": 80, "magnetic_order": "none"}, "notes_on_the_results": {"notes": ["Every transition is moved up by 1.33 eV, which makes the least direct gap 8.30 eV, as in HSE06. That is also its band gap.", "The transition across r²SCAN's least direct gap, at Γ, is weak: its Kane energy 2|p|²/m is 0.27 eV, as a mean over polarisations (0.00 across c and 0.82 along c). The first transition at that point whose mean Kane energy is 1 eV or more lies 0.58 eV higher.", "Direct absorption that is under 1 per μm, but can still matter in a thick piece, begins at the least direct gap of 8.30 eV.", "Some polarisation reaches 1 per μm at 8.52 eV, and at 8.95 eV all of them do, a spread of 0.43 eV. By axis, it is first reached at 8.95 eV across c and 8.52 eV along c.", "Up to 15 eV, the mean ε₂, smoothed by 0.1 eV, has peaks of 1.8 at 11.2 eV, 1.8 at 12.1 eV and 1.6 at 12.9 eV.", "The remaining notes are on the crystal's structure and ground state.", "The crystal lies 80 meV per atom above another structure of this formula, one from our own calculations in space group P3m1."]}, "run_times": {"this_property": ["HSE06 single point with band energies (18 atoms, 3×3×3 k-mesh, bands at 4 k-points): 28 s on 16 vCPUs (Intel Xeon).", "r²SCAN single point with independent-particle optics (18 atoms, 81 k-points, 141 bands, k·p interpolation between the k-points): 1.8 min on 4 vCPUs (Intel Xeon).", "r²SCAN single point with independent-particle optics (18 atoms, 81 k-points, 1 k-point for the optics, 54 empty bands): 34 s on 4 vCPUs (Intel Xeon).", "Together these used 17 vCPU-minutes."]}}